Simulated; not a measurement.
{"formula": "Ag2CuTaTe4", "space_group": "P-42m", "property": "infrared spectrum", "method": {"name": "r²SCAN+rVV10, from the harmonic vibrations at Γ and the Born charges, with the response to a field in r²SCAN", "program": "dft", "known_error": "In our tests of r²SCAN on 200 measured infrared and Raman lines of 41 crystals, half of the frequencies were within 1.6% and nine in ten within 7%, soft ones worst, but no intensity was compared with a measurement."}, "notes": ["By symmetry, the optical modes are 2A1 + B1, seen in Raman spectra alone; 4B2 + 6E, seen in both Raman and infrared spectra; and 2A2, seen in neither.", "Only a few kinds of bond are examined in naming a mode's motion, so it may also stretch others.", "The lines are at their harmonic, transverse frequencies. Stability away from Γ wasn't calculated. Intensities are areas, averaged over directions and for a mole of the formula as it's written. A relative one has the largest as 100, and is null where symmetry forbids the line. Brackets give the direction of the field that is absorbed. Only the main shares of the kinetic energy are given.", "The values leave out spin–orbit coupling.", "The remaining notes are on the crystal's structure and ground state.", "r²SCAN+rVV10 puts Cu's and Ag's filled d levels too high, so such a compound's gap is typically 0.6 to 1.1 eV too narrow, and can close."], "values": {"infrared_active_lines": 10, "strongest_line_cm-1": 210, "its_intensity_km_per_mol": 50.2, "total_intensity_km_per_mol": 125, "highest_polar_longitudinal_frequency_cm-1": 212, "lines": [{"frequency_cm-1": 38, "symmetry": "A2", "relative_intensity": null, "raman_active": false, "kinetic_energy": "Ag 56%, Te 44%"}, {"frequency_cm-1": 47, "symmetry": "E (⊥ c)", "relative_intensity": 0, "raman_active": true, "kinetic_energy": "Te 48%, Ag 37%"}, {"frequency_cm-1": 80, "symmetry": "E (⊥ c)", "relative_intensity": 36, "raman_active": true, "kinetic_energy": "Te 49%, Ag 36%, Ta 15%"}, {"frequency_cm-1": 88, "symmetry": "B2 (∥ c)", "relative_intensity": 17, "raman_active": true, "kinetic_energy": "Te 61%, Ta 20%, Cu 17%"}, {"frequency_cm-1": 113, "symmetry": "B2 (∥ c)", "relative_intensity": 0, "raman_active": true, "kinetic_energy": "Ag 66%, Cu 16%"}, {"frequency_cm-1": 118, "symmetry": "E (⊥ c)", "relative_intensity": 2, "raman_active": true, "kinetic_energy": "Ag 50%, Ta 20%, Te 15%"}, {"frequency_cm-1": 134, "symmetry": "B1", "relative_intensity": null, "raman_active": true, "kinetic_energy": "Te 100%"}, {"frequency_cm-1": 136, "symmetry": "A1", "relative_intensity": null, "raman_active": true, "kinetic_energy": "Te 100%"}, {"frequency_cm-1": 147, "symmetry": "A2", "relative_intensity": null, "raman_active": false, "kinetic_energy": "Te 56%, Ag 44%"}, {"frequency_cm-1": 149, "symmetry": "E (⊥ c)", "relative_intensity": 2, "raman_active": true, "kinetic_energy": "Te 54%, Ag 45%"}, {"frequency_cm-1": 169, "symmetry": "B2 (∥ c)", "relative_intensity": 7, "raman_active": true, "kinetic_energy": "Cu 52%, Te 38%", "motion": "stretches Cu–Te"}, {"frequency_cm-1": 169, "symmetry": "A1", "relative_intensity": null, "raman_active": true, "kinetic_energy": "Te 100%", "motion": "stretches Ta–Te"}, {"frequency_cm-1": 176, "symmetry": "E (⊥ c)", "relative_intensity": 5, "raman_active": true, "kinetic_energy": "Cu 48%, Te 36%", "motion": "stretches Cu–Te"}, {"frequency_cm-1": 210, "symmetry": "B2 (∥ c)", "relative_intensity": 79, "raman_active": true, "kinetic_energy": "Ta 45%, Te 43%", "motion": "stretches Ta–Te"}, {"frequency_cm-1": 210, "symmetry": "E (⊥ c)", "relative_intensity": 100, "raman_active": true, "kinetic_energy": "Te 45%, Ta 36%, Cu 16%", "motion": "stretches Ta–Te"}]}, "structure": {"cell": {"a": 6.309, "c": 5.967}, "sites": [["Ag", "2e", 0.5, 0, 0], ["Cu", "1b", 0.5, 0.5, 0.5], ["Ta", "1d", 0.5, 0.5, 0], ["Te", "4n", 0.2587, 0.2587, 0.2683]], "relaxed_in": "r²SCAN+rVV10", "starting_structure": "a calculated one, made by putting other elements into a structure from the Materials Project or the Crystallography Open Database and relaxing it with the learned potential PET-OMat"}, "ground_state": {"method": "r²SCAN+rVV10", "program": "dft", "energy_above_hull_meV_per_atom": 0, "magnetic_order": "none"}, "notes_on_the_results": {"notes": ["The Born charges, as means over directions and each element's atoms, are 0.40 for Ag, 0.19 for Cu, 1.20 for Ta and −0.54 for Te. A line's dipole needn't follow from the mean Born charges, since their principal values run from −1.72 to 0.06 for Te."]}, "run_times": {"this_property": ["r²SCAN+rVV10 finite-difference Γ-point phonons with their ground state (8 atoms, 54 k-points): 38 s on 16 vCPUs (AMD EPYC).", "r²SCAN DFPT permittivity and Born charges with their ground state (8 atoms, 54 k-points, further k-points of its own for the field's response): 50 s on 4 vCPUs (AMD EPYC).", "Together these used 13 vCPU-minutes."]}}